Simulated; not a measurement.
{"formula": "HoVO4", "space_group": "I4_1/amd", "property": "the elastic constants, and the bulk, shear and Young's moduli, in a hybrid", "method": {"name": "small strains in a hybrid, starting from the crystal as relaxed in PBE0", "program": "dft", "run_in": "PBE0", "as_run": ["The DFT code strained the relaxed crystal in PBE0. Its stresses are corrected for a coarse k-mesh by runs of r²SCAN."], "in_general": "The crystal is strained slightly along each independent direction, in the hybrid that relaxed it and its own magnetic order. Each cell's atoms are relaxed on a coarse k-mesh, and r²SCAN's change of stress on a fine one corrects for that, except in a magnetic or correlated insulator, or where a strain nearly closes r²SCAN's gap. The moduli are Hill's means at 0 K. The DFT code relaxes the crystal and each strained cell's atoms, and gives the stresses. Our own scripts combine them and fit the constants.", "caveats": ["Our PAW files hold the 4f electrons of Ho in the core, as those of a trivalent ion, so its 4f moments and levels are left out unless a method treats that shell by name."]}, "notes": ["The DFT code strained the relaxed crystal in PBE0. Its stresses are corrected for a coarse k-mesh by runs of r²SCAN."], "caution": "Some of these results are doubtful; see the notes after them.", "structure": {"origin_choice": 2, "cell": {"a": 7.093, "c": 6.235}, "sites": [["Ho", "4a", 0, 0.75, 0.125], ["V", "4b", 0, 0.25, 0.375], ["O", "16h", 0, 0.0664, 0.2012]], "relaxed_in": "PBE0", "starting_structure": "a measured one from the Crystallography Open Database"}, "values": {"bulk_modulus_in_GPa": 144, "shear_modulus_in_GPa": 56, "Young's_modulus_in_GPa": 149}, "notes_on_the_results": {"notes": ["Elastic constants in GPa (atoms relaxed under strains of about 1%, x along a and y in the plane of a and b): C₁₁ = 258, C₁₂ = 49.4, C₁₃ = 91.0, C₃₃ = 336, C₄₄ = 51.3, C₆₆ = 20.3.", "A polycrystal, by Hill's mean: bulk modulus 144 GPa, shear modulus 56.2 GPa, Young's modulus 149 GPa, Poisson's ratio 0.33. The crystal is so anisotropic that the mean is only a rough guide, since Reuss's and Voigt's bounds put the shear modulus between 46.4 and 66.0 GPa.", "Held at PBE0's lattice and not its own, and with its atoms relaxed, r²SCAN gives a bulk modulus of 148 GPa and a shear modulus of 56.3 GPa."]}, "run_times": {"this_calculation": ["r²SCAN relaxation in a fixed cell for the elastic constants, 3 runs (12 atoms, 5×5×5 k-mesh, 4 steps): 12 to 34 s each on 4 vCPUs, summing to 79 s.", "r²SCAN relaxation in a fixed cell for the elastic constants, 2 runs (12 atoms, 5×5×5 k-mesh, 5 steps): 8 to 17 s each on 16 vCPUs (AMD EPYC).", "PBE0 relaxation in a fixed cell for the elastic constants, 4 runs (12 atoms, 3×3×3 k-mesh): from 34 s (4 steps) to 1.7 min (5 steps) on 16 vCPUs, summing to 4.7 min.", "r²SCAN single point for the elastic constants, 8 runs (12 atoms): from 5 s (3×3×3 k-mesh) to 11 s (5×5×5 k-mesh) on 4 vCPUs, summing to 60 s.", "Together these used 90 vCPU-minutes."]}}